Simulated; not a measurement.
{"formula": "MgCo3O(PO4)3", "space_group": "P-1", "property": "orbital make-up of the electronic states", "method": {"name": "r²SCAN+U (U = 2.3 eV on Co), with Löwdin's projections of the states", "program": "our DFT code", "known_error": "In our tests on eleven compounds of Cr to Ni, VASP's U, which acts on other orbitals than our DFT code's, gave the d states 1 to 9 points more of the valence edge, in one made the lowest empty state another band's, and moved the d states' centre up by up to 0.4 eV and the anion's p down by up to 0.6 in the five where those were compared, while another choice of orbitals often changes a share by 10 to 60% of itself."}, "notes": ["Our DFT code projects the states on free atoms' orbitals, made orthogonal by Löwdin's method, and our own script averages over energy, so counts and shares are approximate.", "A shell's centre is the mean energy of the middle 80% of its filled states, over all its element's atoms, and its marks are the means around their 10% and 90% points. Its count includes its share of the bonds, so a formally empty shell has one too.", "What a shell has below the lowest energy that is counted, as in the 2s bands of N, O and F, is left out, so its count can be short.", "Energies are from the valence-band top, and states are counted down to −12 eV. A shell may have gaps between its marks, so its centre is a mean and needn't be a level. Weight in a distant band can pull a mark far out, and the centre too.", "The U lowers the filled states of the shell that it acts on and raises the empty ones, so these figures depend on its size.", "The shares of the highest filled and the lowest empty state are means over any states that are degenerate with them. Those within 0.3 eV can differ, since a flatter band nearby can outweigh that state.", "The rest of the states lies in shells that aren't named, such as most elements' outer s, or in no orbital, as between the atoms. Most metals' empty p shells aren't projected on, so their neighbours' counts and shares take in part of that weight.", "The remaining notes are on the crystal's structure and ground state.", "In our tests on oxides, the gap in r²SCAN with a U missed measured ones by 0.5 eV on average, and was about as often too wide as too narrow.", "r²SCAN+U can choose the wrong magnetic order, or give one to a crystal that really has none.", "With a U, an order of the d orbitals can distort a crystal far more than it really does."], "caution": "The crystal's structure or ground state is in some doubt; see the notes after the results.", "structure": {"cell": {"a": 6.227, "b": 7.447, "c": 9.821, "alpha": 80.15, "beta": 85.13, "gamma": 89.53}, "sites": [["Mg", "2i", 0.239, 0.3685, 0.1743], ["Co", "1a", 0, 0, 0], ["Co", "1d", 0.5, 0, 0], ["Co", "2i", 0.2113, 0.7997, 0.5731], ["Co", "2i", 0.2572, 0.3483, 0.7926], ["P", "2i", 0.2427, 0.7293, 0.2413], ["P", "2i", 0.2573, 0.6794, 0.8861], ["P", "2i", 0.2634, 0.2137, 0.4998], ["O", "2i", 0.0534, 0.7961, 0.9084], ["O", "2i", 0.0541, 0.6235, 0.2012], ["O", "2i", 0.1121, 0.2738, 0.3823], ["O", "2i", 0.1671, 0.0347, 0.5901], ["O", "2i", 0.2178, 0.7636, 0.3877], ["O", "2i", 0.2391, 0.6307, 0.7402], ["O", "2i", 0.2431, 0.4877, 0.9729], ["O", "2i", 0.2613, 0.1186, 0.9076], ["O", "2i", 0.2658, 0.9128, 0.1384], ["O", "2i", 0.2709, 0.3521, 0.5972], ["O", "2i", 0.4302, 0.5998, 0.2148], ["O", "2i", 0.4713, 0.7747, 0.8933], ["O", "2i", 0.4796, 0.1816, 0.4273]], "relaxed_in": "r²SCAN+U (U = 2.3 eV on Co)", "starting_structure": "a calculated one from the Materials Project"}, "values": {"filled_shells": {"Co 3d": {"electrons_per_atom": 6.8, "centre_eV": -4.0, "lower_mark_eV": -6.9, "upper_mark_eV": -0.9}, "P 3p": {"electrons_per_atom": 1.0, "centre_eV": -5.22, "lower_mark_eV": -6.9, "upper_mark_eV": -2.4}, "O 2p": {"electrons_per_atom": 5.1, "centre_eV": -3.04, "lower_mark_eV": -6.7, "upper_mark_eV": -0.5}}, "shares_within_0.3_eV_of_the_valence_band_top_percent": {"O 2p": 82, "Co 3d": 16, "the rest": 2}, "shares_within_0.3_eV_of_the_conduction_band_bottom_percent": {"O 2p": 49, "Co 3d": 45, "P 3p": 1, "the rest": 5}, "shares_of_the_highest_filled_state_percent": {"O 2p": 89, "Co 3d": 9, "the rest": 2}, "shares_of_the_lowest_empty_state_percent": {"O 2p": 49, "Co 3d": 44, "P 3p": 1, "the rest": 6}}, "ground_state": {"method": "r²SCAN+U", "program": "our DFT code", "energy_above_hull_meV_per_atom": 78, "magnetic_order": "antiferromagnetic", "kind_of_order_is_decided_in_this_method": false}, "notes_on_the_results": {"notes": ["The remaining notes are on the crystal's structure and ground state.", "The crystal's relaxation began in space group P2_1/m with 40 atoms in the primitive cell, and didn't keep that symmetry.", "The electrons with a U may settle in several states, and this is the lowest that a search found in this cell."]}, "run_times": {"this_property": ["Our DFT code, r²SCAN+U single point with density of states (80 atoms, 3×3×3 k-mesh, 252-point k-mesh for the density of states, spin-polarised): 24 min on 16 vCPUs (AMD EPYC)."]}}